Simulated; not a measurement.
{"formula": "RbAcCuO3", "space_group": "C2/m", "property": "relaxed structure and formation energy", "method": {"name": "r²SCAN", "program": "dft", "known_error": "On oxides and halides in our tests, it missed measured formation enthalpies by 0.07 eV per atom and volumes by 1% on average."}, "notes": ["A learned potential took the relaxation's first steps, and DFT finished it. No distortion of lower symmetry was looked for, except any that an order of spins or orbitals brings, so the crystal may be unstable against one.", "The values with spin–orbit coupling rest on a further run, with no atom moved and the spins started along c. All the others leave it out.", "The hull is built from a list of measured and predicted phases of these elements, in the same method. Most of those were relaxed by a learned potential and then loosely by DFT, which in a few left the potential's cell as it was.", "In our tests the cohesive energies of 22 transition metals missed by 0.4 eV per atom on average, and a compound carries its elements' errors in proportion.", "A label such as O1 counts that element's sites, in the structure's order.", "The formation energy is relative to bcc Rb, fcc Cu, fcc Ac and O₂ molecules.", "Our list of phases has no other structure of this formula, so none was compared.", "r²SCAN binds monovalent Cu in oxides too weakly against divalent Cu and the metal, by about 0.1 eV for each Cu atom in our test against measurement. So it makes Cu₂O unstable against CuO and Cu, though the real one is stable.", "Actinium has no stable isotope, so this crystal is radioactive.", "Its gap is called direct or indirect in the zone of the magnetic cell, which is twice as large as the crystal's primitive cell and folds its bands.", "r²SCAN can choose the wrong magnetic order, or give one to a crystal that really has none."], "caution": "Some of these results are doubtful; see the notes after them.", "structure": {"cell": {"a": 13.635, "b": 4.056, "c": 7.791, "beta": 106.28}, "sites": [["Rb", "4i", 0.1377, 0, 0.0632], ["Cu", "4i", 0.4917, 0, 0.7106], ["Ac", "4i", 0.1504, 0, 0.5861], ["O", "4i", 0.0081, 0, 0.3008], ["O", "4i", 0.3435, 0, 0.6304], ["O", "4i", 0.3619, 0, 0.2231]], "relaxed_in": "r²SCAN", "before_relaxation": {"source": "a calculated one from the Alexandria database", "space_group": "C2/m", "cell": {"a": 13.641, "b": 4.106, "c": 7.882, "beta": 105.97}, "sites": [["Rb", "4i", 0.138, 0, 0.0628], ["Cu", "4i", 0.4915, 0, 0.707], ["Ac", "4i", 0.1497, 0, 0.5839], ["O", "4i", 0.0081, 0, 0.3015], ["O", "4i", 0.3424, 0, 0.6292], ["O", "4i", 0.3613, 0, 0.2273]]}}, "values": {"formation_energy_eV_per_atom": -2.139, "energy_above_hull_meV_per_atom": 13, "cohesive_energy_eV_per_atom": 4.92, "band_gap_eV": 1.08, "gap_is_direct": false, "least_direct_gap_eV": 1.13, "density_g_per_cm3": 6.81, "volume_Å3_per_atom": 17.23, "magnetic_order": "antiferromagnetic", "kind_of_order_is_decided_in_this_method": true, "net_moment_μB_per_formula_unit": 0.0, "formation_energy_with_spin_orbit_eV_per_atom": -2.139, "band_gap_with_spin_orbit_eV": 1.05, "dimensions_of_bonding": 3, "is_polar": false, "nearest_neighbours_Å": {"Cu–O": 1.92, "Ac–O": 2.51, "Rb–O": 2.89}, "neighbours": {"Rb": "7 O at 2.89 to 3.09 Å", "Cu": "4 O (1 at 1.92, 1 at 1.94 and 2 at 2.03 Å) [CuO₄ square]", "Ac": "7 O at 2.51 to 2.65 Å", "O1": "2 Cu at 2.03 Å (175° apart), 2 Ac at 2.51 and 2.55 Å and 2 Rb at 2.89 and 2.97 Å", "O2": "1 Cu at 1.94 Å, 3 Ac (1 at 2.56 and 2 at 2.65 Å) and 2 Rb at 3.09 Å", "O3": "1 Cu at 1.92 Å, 2 Ac at 2.55 Å and 3 Rb (1 at 2.96 and 2 at 3.02 Å)"}, "shortest_distances_of_other_pairs_Å": {"Cu–Ac": 3.27, "Cu–Cu": 3.35, "Rb–Cu": 3.47, "Rb–Rb": 3.6, "Rb–Ac": 3.77, "Ac–Ac": 3.92}, "lowest_mixture_of_other_formulas": [{"formula": "Rb4Cu3O6", "space_group": "C2/m", "share_of_atoms": 0.361, "formation_energy_eV_per_atom": -1.178, "structure_is_by_analogy": true}, {"formula": "Ac2O3", "space_group": "P-3m1", "share_of_atoms": 0.278, "formation_energy_eV_per_atom": -3.6, "structure_is_from": "the Materials Project"}, {"formula": "Ac2CuO4", "space_group": "I4/mmm", "share_of_atoms": 0.194, "formation_energy_eV_per_atom": -2.829, "structure_is_from": "our own calculations"}, {"formula": "RbCuO", "space_group": "I4/mmm", "share_of_atoms": 0.167, "formation_energy_eV_per_atom": -1.06, "structure_is_from": "the Materials Project"}], "energy_above_that_mixture_meV_per_atom": 13}, "notes_on_the_results": {"notes": ["Through its 4 O, Cu shares edges with 4 Ac, and corners with 2 Cu (Cu–O–Cu 175°) and 1 Ac. Through its 7 O, Ac shares edges with 4 Cu and 5 Ac, and a corner with 1 Cu. That count leaves out Rb.", "Without a U, the gap in r²SCAN of a compound with moments on an open d shell can be several times too narrow."]}, "run_times": {"relaxation_and_ground_state": ["The learned potential PET-MAD, first guess at the structure, which DFT may not use (12 atoms): 11 s on 4 vCPUs (Intel Xeon).", "r²SCAN single point, 7 runs (12 atoms): from 19 s (162 k-points, light settings) to 4.1 min (60 k-points, spin-polarised) on 4 vCPUs, summing to 9.4 min.", "r²SCAN single point, 14 runs: from 12 s (12 atoms, 540 k-points) to 1.8 min (24 atoms, 96 k-points, spin-polarised) on 16 vCPUs, summing to 8.8 min.", "r²SCAN relaxation, 4 runs: from 39 s (12 atoms, 200 k-points, 8 steps) to 2.4 min (12 atoms, 200 k-points, spin-polarised, 9 steps) on 16 vCPUs, summing to 5.3 min.", "r²SCAN single point with band energies, 4 runs (24 atoms, spin-polarised): from 15 s (18 k-points, bands at 13 k-points) to 3.0 min (96 k-points, bands at 31 k-points) on 16 vCPUs, summing to 6.1 min.", "r²SCAN+SOC single point with band energies (24 atoms, 18 k-points, bands at 13 k-points): 4.8 min on 16 vCPUs (Intel Xeon).", "Together these used 7.3 vCPU-hours."]}}